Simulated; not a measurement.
{"formula": "Sb6O5F8", "space_group": "P1", "property": "Bader charges", "method": {"name": "r²SCAN+rVV10, with Bader's analysis of the density", "program": "our DFT code", "known_error": "In our tests on over 100 crystals, our DFT code's and VASP's mean charges of an element differed by 0.01 e in the median, and by about 0.3 e at most, in perchlorates, where our DFT code's match a calculation with all the electrons."}, "notes": ["Sites are numbered by element in the order of the structure's list, and are given only where an element's atoms differ by 0.05 e or more.", "A Bader charge is not an oxidation state: in a salt it's usually smaller, and in an alloy it also counts how the atoms share the space.", "Our own script averages the atoms' charges, and gives any maximum of the density on a bond between two like atoms of a non-metal or metalloid to those atoms.", "The values leave out spin–orbit coupling.", "The remaining notes are on the crystal's structure and ground state.", "The gap in r²SCAN+rVV10 is typically 20 to 30% too narrow, by our tests."], "caution": "The crystal's structure or ground state is in some doubt; see the notes after the results.", "structure": {"cell": {"a": 4.159, "b": 5.947, "c": 13.474, "alpha": 95.64, "beta": 103.94, "gamma": 92.73}, "sites": [["Sb", "1a", 0, 0, 0], ["Sb", "1a", 0.0577, 0.3535, 0.4763], ["Sb", "1a", 0.3362, 0.9469, 0.2966], ["Sb", "1a", 0.279, 0.4853, 0.7994], ["Sb", "1a", 0.6414, 0.3181, 0.1546], ["Sb", "1a", 0.6742, -0.0583, 0.6009], ["O", "1a", 0.1163, 0.2091, 0.1385], ["O", "1a", 0.3566, 0.1611, 0.4184], ["O", "1a", 0.5383, 0.0446, 0.0533], ["O", "1a", 0.7124, 0.1352, 0.2745], ["O", "1a", 1.022, 0.142, 0.5746], ["F", "1a", 0.0349, 0.7244, 0.0662], ["F", "1a", 0.4813, 0.4665, 0.5776], ["F", "1a", 0.3682, 0.7958, 0.8611], ["F", "1a", 0.3876, 0.3891, 0.9359], ["F", "1a", 0.6846, 0.7888, 0.39], ["F", "1a", 0.827, 0.5439, 0.8321], ["F", "1a", 0.7499, 0.0992, 0.7391], ["F", "1a", 1.0387, 0.747, 0.6538]], "relaxed_in": "r²SCAN+rVV10", "starting_structure": "a calculated one from the Materials Project"}, "values": {"mean_charges_e": {"Sb": 2.09, "O": -1.29, "F": -0.76}, "charges_of_unlike_sites_e": {"Sb1": 2.1, "Sb2": 2.05, "Sb3": 2.02, "Sb4": 2.25, "Sb5": 1.98, "Sb6": 2.14, "F1": -0.75, "F2": -0.78, "F3": -0.74, "F4": -0.75, "F5": -0.8, "F6": -0.77, "F7": -0.75, "F8": -0.77}, "mean_basin_volumes_Å3": {"Sb": 20.7, "O": 14.3, "F": 15.6}}, "ground_state": {"method": "r²SCAN+rVV10", "program": "our DFT code", "energy_above_hull_meV_per_atom": 56, "magnetic_order": "none"}, "notes_on_the_results": {"notes": ["The remaining notes are on the crystal's structure and ground state.", "The crystal's relaxation moved far from the starting structure.", "Started from a learned potential's guess instead, DFT relaxes the crystal into another form, with space group P1 and 17.78 Å³ per atom, which is 6 meV per atom lower.", "Another structure of this formula, one from the Materials Project in space group P2_1/c, lies 21 meV per atom below the crystal."]}, "run_times": {"this_property": ["Our DFT code, r²SCAN+rVV10 single point with Bader charges (19 atoms, 140 k-points): 33 s on 16 vCPUs (AMD EPYC)."]}}